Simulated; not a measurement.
{"formula": "Cs2RbFe(CN)6", "space_group": "P2_1/c", "property": "effective masses", "method": {"name": "r²SCAN without spin–orbit coupling or phonons, as the bare bands' conductivity masses, averaged over each edge's carriers at 300 K", "program": "The DFT code and BoltzTraP2 26.3.1", "known_error": "We have no test on magnets or on bands as narrow as its electrons' and holes', whose masses depend strongly on the functional, and whose real carriers often hop as small polarons."}, "notes": ["A carrier's mass is the harmonic mean over directions.", "The distance to the next band is the least at one k-point, among the states within 0.1 eV of the edge.", "A density-of-states mass is that of one band with both spins which would hold as many carriers.", "The moments are held in their order, which a real crystal may have lost at 300 K. Another order, even of nearly the same energy, can halve or double a heavy mass.", "Values are capped at 50 mₑ. A heavier mass is only rough, and the interpolation's noise can make it far too light.", "Coordinates of k are in the reciprocal axes of the conventional cell.", "The remaining notes are on the crystal's structure and ground state.", "r²SCAN can choose the wrong magnetic order, or give one to a crystal that really has none."], "caution": "Some of these results are doubtful; see the notes after them.", "structure": {"cell": {"a": 7.829, "b": 8.257, "c": 13.516, "beta": 123.98}, "sites": [["Cs", "4e", 0.2185, 0.0758, 0.743], ["Rb", "2a", 0, 0, 0], ["Fe", "2d", 0.5, 0, 0.5], ["C", "4e", 0.2646, 0.1184, 0.4688], ["C", "4e", 0.3322, 0.6915, 0.9496], ["C", "4e", 0.4227, 0.0269, 0.3395], ["N", "4e", 0.1183, 0.1884, 0.4473], ["N", "4e", 0.228, 0.6937, 0.4187], ["N", "4e", 0.377, 0.0479, 0.2423]], "relaxed_in": "r²SCAN", "starting_structure": "a calculated one from the Materials Project"}, "values": {"electron_mass_mₑ": 31, "electron_masses_by_direction_mₑ": {"at 7° from a": 24, "at 7° from the normal to the ab plane": 33, "along b": 41}, "electron_density_of_states_mass_mₑ": 6.8, "effective_density_of_conduction_states_at_300_K_per_cm3": 4.4e+20, "conduction_bottom_at": "Γ", "distance_to_the_next_conduction_band_of_its_spin_eV": 0.0, "distance_to_the_conduction_bottom_of_the_other_spin_eV": 3.21, "hole_mass_mₑ": "over 50", "hole_masses_by_direction_mₑ": {"normal to the bc plane": "over 50", "along c": "over 50", "along b": "over 50"}, "hole_density_of_states_mass_mₑ": 13, "effective_density_of_valence_states_at_300_K_per_cm3": 1.2e+21, "valence_top_at": "zone-boundary point k = (0.5, 0, 0)", "distance_to_the_next_valence_band_of_its_spin_eV": 0.0, "distance_to_the_valence_top_of_the_other_spin_eV": 0.6}, "ground_state": {"method": "r²SCAN", "program": "dft", "energy_above_hull_meV_per_atom": 94, "magnetic_order": "ferromagnetic", "kind_of_order_is_decided_in_this_method": false}, "notes_on_the_results": {"notes": ["Holes, whose edge lies at the zone-boundary point k = (0.5, 0, 0): 80 mₑ normal to the bc plane, 88 along c and 110 along b, with a harmonic mean of 90. Their density-of-states mass, that of one band with both spins which would hold as many carriers as all their valleys do, is 13.5 mₑ. At the edge's own wavevector, the next band of its spin lies 0.03 eV lower. Among the states within 0.1 eV of the edge, that vertical distance falls to zero. The other spin's edge lies about 0.60 eV lower.", "The gap of these bands, 0.94 eV, is well under HSE06's, 3.12, but HSE06 can overstate the gaps of such compounds, so either may be the nearer.", "The interpolation failed our checks on a uniform k-mesh of 72 points, so these masses are from one of 200, with any finer points near the band edges.", "The remaining notes are on the crystal's structure and ground state.", "The magnetic order is undecided, since the lowest states are too close to rank with confidence. The spins lie 7.8 Å or more apart and hardly couple, so they would be paramagnetic at all but the lowest temperatures.", "The gap depends on the order: in r²SCAN and on the same k-points, another state, with opposed spins and no net moment, has a gap that is 0.05 eV wider.", "Without a U, the gap in r²SCAN of a compound with moments on an open d shell can be several times too narrow."]}, "run_times": {"this_property": ["r²SCAN single point with band energies, 9 runs (32 atoms, 72 k-points, spin-polarised): from 41 s (bands at 25 k-points) to 2.4 min (bands at 320 k-points) on 16 vCPUs (AMD EPYC), summing to 14 min.", "BoltzTraP2, band interpolation and Boltzmann transport, 2 runs (32 atoms, 6 bands): 4 s (51 irreducible k-points) and 6 s (211 irreducible k-points) on 4 vCPUs (AMD EPYC).", "Together these used 3.8 vCPU-hours."]}}